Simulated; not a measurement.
{"series": "Decomposition of AlF2(L) in the gas", "what_changes": "the ligand L", "about": "These values are gathered from the members' own records, and the series may have further members that aren't given here. A pair of members is compared in the methods that have both. The methods disagree on it if two put it in opposite orders, each by more than any stated margin, and it's otherwise too close to tell if one is within that margin. Signs are counted likewise. A percentage is null where the mean size is within the margin. Agreement between methods doesn't show that they're right.", "quantities": [{"quantity": "log10 of the forward rate per second of the first step of decomposition, or of a ceiling on it, at 300 °C", "methods_and_checks": ["Single points in Gaussian bases in the DFT code, on PBE0-D3(BJ) structures, for the single steps that a search with the learned potential OrbMol-v2 found likeliest. Saddles have transition-state theory's rates, and bonds that break without one a ceiling, from rejoining at every collision. The rates are for 10 Pa of the vapour in 100 Pa of N2, and are forward ones alone, so less is lost where the products rejoin. Surfaces, chains and routes of several steps aren't counted, and can be far faster. Against 5 measured rates of silanes' and aluminium alkyls' eliminations at high pressure, the rates were off by a mean factor of 18.1 in ωB97M-V, 19.8 in PBE0-D3(BJ) and 86.0 in r²SCAN-D4. As free-energy barriers, in ωB97M-V, 8 differences between them of over 0.2 eV (0.68 on average) were 29% off, and 100% had the right sign. So ωB97M-V missed our pass mark (tenfold, with differences under 50% off and 85% right in sign). No transition metal's rate was checked, nor the slowing at low pressure."], "members": [{"member": "Al(C2H5)F2", "note": "In ωB97M-V at 300 °C the fastest is Al(C2H5)F2 → AlHF2 + C2H4, which has the rate of its saddle. It's for single molecules, with no oligomer counted.", "ωB97M-V": -3.0, "PBE0-D3(BJ)": -2.4, "r²SCAN-D4": -1.2, "ωB97M(2)": -3.5, "CCSD(T)": -3.3}, {"member": "Al(CH3)F2", "note": "In ωB97M-V at 300 °C the fastest is Al(CH3)F2 → AlF2 + CH3, which has only a ceiling. It's for single molecules, with no oligomer counted. Its own record has doubts.", "ωB97M-V": -15.9, "PBE0-D3(BJ)": -14.0, "r²SCAN-D4": -12.9, "ωB97M(2)": -15.0, "CCSD(T)": -14.9}, {"member": "Al(CH3CH(CH2)CH3)F2", "note": "In ωB97M-V at 300 °C the fastest is Al(CH3CH(CH2)CH3)F2 → Al(CH3)F2 + CH3CHCH2, which has the rate of its saddle. It's for single molecules, with no oligomer counted. Its own record has doubts.", "ωB97M-V": -1.1, "PBE0-D3(BJ)": -0.6, "r²SCAN-D4": 1.2, "ωB97M(2)": -1.8, "CCSD(T)": -1.6}, {"member": "Al(N(CH3)2)F2", "note": "In ωB97M-V at 300 °C the fastest is Al(N(CH3)2)F2 → AlHF2 + CH3NCH2, which has the rate of its saddle. It's for single molecules, with no oligomer counted.", "ωB97M-V": -1.8, "PBE0-D3(BJ)": -1.2, "r²SCAN-D4": -0.2, "ωB97M(2)": -2.2, "CCSD(T)": -2.1}, {"member": "AlClF2", "note": "In ωB97M-V at 300 °C the fastest is AlClF2 → AlF2 + Cl, which has only a ceiling. It's for single molecules, with no oligomer counted.", "ωB97M-V": -31.0, "PBE0-D3(BJ)": -29.3, "r²SCAN-D4": -29.8, "ωB97M(2)": -29.8, "CCSD(T)": -30.2}, {"member": "AlF2I", "note": "In ωB97M-V at 300 °C the fastest is AlF2I → AlF2 + I, which has only a ceiling. It's for single molecules, with no oligomer counted.", "ωB97M-V": -17.2, "PBE0-D3(BJ)": -16.8, "r²SCAN-D4": -16.8, "ωB97M(2)": -17.2, "CCSD(T)": -17.6}, {"member": "AlHF2", "note": "In ωB97M-V at 300 °C the fastest is AlHF2 → AlF + HF, which has the rate of its saddle. It's for single molecules, with no oligomer counted.", "ωB97M-V": -15.6, "PBE0-D3(BJ)": -15.0, "r²SCAN-D4": -15.2, "ωB97M(2)": -16.3, "CCSD(T)": -16.8}], "agreement": {"margin": 0.5, "all methods": {"on_each_member's_sign": {"agree": 5, "disagree": 1, "too_close_to_tell": 1}, "on_each_pair's_order": {"agree": 19, "disagree": 0, "too_close_to_tell": 2}}, "PBE0-D3(BJ) against ωB97M-V": {"on_each_member's_sign": {"agree": 7, "disagree": 0}, "on_each_pair's_order": {"agree": 20, "disagree": 0, "too_close_to_tell": 1}, "mean_difference": 0.9, "mean_absolute_difference_as_percent_of_the_mean_size": 7.4, "mean_absolute_difference_in_changes_between_members_as_percent_of_their_mean_size": 5.2}, "r²SCAN-D4 against ωB97M-V": {"on_each_member's_sign": {"agree": 5, "disagree": 1, "too_close_to_tell": 1}, "on_each_pair's_order": {"agree": 20, "disagree": 0, "too_close_to_tell": 1}, "mean_difference": 1.53, "mean_absolute_difference_as_percent_of_the_mean_size": 12.5, "mean_absolute_difference_in_changes_between_members_as_percent_of_their_mean_size": 9.1}, "ωB97M(2) against ωB97M-V": {"on_each_member's_sign": {"agree": 7, "disagree": 0}, "on_each_pair's_order": {"agree": 19, "disagree": 0, "too_close_to_tell": 2}, "mean_difference": -0.0286, "mean_absolute_difference_as_percent_of_the_mean_size": 5.1, "mean_absolute_difference_in_changes_between_members_as_percent_of_their_mean_size": 7.0}, "CCSD(T) against ωB97M-V": {"on_each_member's_sign": {"agree": 7, "disagree": 0}, "on_each_pair's_order": {"agree": 19, "disagree": 0, "too_close_to_tell": 2}, "mean_difference": -0.129, "mean_absolute_difference_as_percent_of_the_mean_size": 5.3, "mean_absolute_difference_in_changes_between_members_as_percent_of_their_mean_size": 7.0}}}]}